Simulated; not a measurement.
{"material": "amorphous Zr₀.₉Ti₀.₁O₂ on Ge₇Sn", "family": "amorphous insulators on silicon, germanium and other cubic channels", "design": {"channel": "Ge7Sn", "host": "Zr", "guest": "Ti", "share": 0.1, "nitrogen": 0}, "what": "one periodic stack of amorphous Zr₀.₉Ti₀.₁O₂ and Ge₇Sn(001), with two interfaces", "formula": "Sn12Ti4Zr38Ge76O100", "method": "A stack is periodic, with two abrupt interfaces on Ge₇Sn(001), and has no native oxide, interlayer, hydrogen or fixed charge. The insulator has just enough extra anions to take the electrons of the faces' cut bonds. The channel is an unstrained, ordered cell of eight atoms, and not a random alloy. The insulator was melted and quenched between the faces by the learned potential PET-MAD, with every mass set to 25 u, under restraints that keep the channel whole, its back bonds free of anions, the anions apart and the film unpolarised. Then r²SCAN relaxed it for up to about eight steps at one k-point, with the channel's inner planes held, and lined up the two sides by the potentials at their atoms. The insulator's edges are medians over 6 cells of the glass alone, which PET-MAD quenched and r²SCAN relaxed. They are from PBE0 with 1/ε∞ of exact exchange, in one snapshot of PET-MAD's zero-point and 300 K vibrations. The channel's edges are HSE06's at r²SCAN's lattice, with the valence edge raised as spin–orbit coupling raises r²SCAN's. The code is our DFT code, but for the channel's lattice and spin–orbit shift and the glass's ε∞, which are VASP's.", "check_against_measurements": {"summary": "This method failed its check, against internal photoemission from one group on 12 channels and photoemission from seven groups on silicon. Between channels, a change in the insulator's conduction edge over the channel's valence edge was 0.68 eV off (root mean square), where 0.5 was allowed and predicting no change gives 0.70. A change of insulator was 0.69 eV off for electrons, against 0.64, and 0.87 for holes, against 0.92. Without silica, both were about twice as far off as predicting no change. Against internal photoemission, the conduction edges of insulators other than silica lay 0.5 eV too low on silicon, on average, and 0.5 eV too high on germanium. Barriers for holes were 0.7 eV too high on average, and Al₂O₃'s and HfO₂'s on silicon 0.9 to 2.3 eV too high. Nine of the alloy channels weren't compared, SiGe among them. The channel's gap, which the barrier for electrons subtracts, is unchecked, as are the density, the permittivity and the bonds.", "properties": {}}, "caveats": ["The potential feels no long-range field, and it sets where the ions near the interface end up, and so the interface's dipole. Melting eight pairs again in r²SCAN moved their mean barriers by up to 0.7 eV, and the standard errors leave that out.", "A stack has a gap if r²SCAN gives it over 0.3 eV at its one k-point. The others are averaged in, and the mean is unsound if they are the majority.", "By our own rule, a cell is partly crystallised if its cations' strongest Bragg peak is over half a perfect crystal's. Glassy ones have 0.15 to 0.4 of it, and some lie between.", "The hybrid's gaps of these glasses can miss those of real films by about 2 eV either way. Silica's is 9.9 eV against a measured 8.9 (Afanas'ev and Stesmans, 2000)."], "caution": "Some of these results are doubtful; see the notes after them.", "this_stack": {"electron_barrier_ev": 2.267, "hole_barrier_ev": 3.241, "r2scan_gap_at_one_k_point_ev": 0.737}, "mean_of_all_stacks": {"electron_barrier_ev": 2.5, "hole_barrier_ev": 3.007, "percent_with_a_gap": 90.0}, "partly_crystallised": false, "strongest_bragg_peak_of_the_cations": 0.272, "mean_atom_of_the_channel_faces": {"bonds_to_insulator_anions": 2.125, "bonds_to_insulator_cations": 0.0, "bonds_along_the_face": 0.0, "share_with_under_four_bonds": 0.062}, "largest_force_left_ev_angstrom": 0.19, "quench_ps": 13.8, "structure_from_learned_potential": {"lattice_angstrom": [[11.592, 0.0, 0.0], [0.0, 11.592, 0.0], [0.0, 0.0, 31.319]], "sites_fractional": [["Ge", 0.994, 0.9537, 0.459], ["Ge", 0.224, 0.2561, 0.4805], ["Ge", 0.014, 0.503, 0.4829], ["Ge", 0.2834, 0.7696, 0.464], ["Ge", 0.4944, 0.9805, 0.4843], ["Ge", 0.7913, 0.3136, 0.4549], ["Ge", 0.5381, 0.5173, 0.4568], ["Ge", 0.7335, 0.7531, 0.4678], ["Ge", 0.1313, 0.3901, 0.4244], ["Sn", 0.3795, 0.1249, 0.4306], ["Ge", 0.1371, 0.8607, 0.4144], ["Sn", 0.3858, 0.6282, 0.4132], ["Ge", 0.6322, 0.3793, 0.4101], ["Sn", 0.8897, 0.1298, 0.4212], ["Ge", 0.6136, 0.8897, 0.4215], ["Sn", 0.8576, 0.6178, 0.4197], ["Ge", 0.0126, 0.2617, 0.3725], ["Ge", 0.2526, 0.0031, 0.3733], ["Ge", 0.0032, 0.7442, 0.3715], ["Ge", 0.2472, 0.4977, 0.3712], ["Ge", 0.4972, 0.2493, 0.3729], ["Ge", 0.7493, 0.0018, 0.3737], ["Ge", 0.5126, 0.7627, 0.369], ["Ge", 0.7467, 0.4977, 0.3648], ["Ge", 0.125, 0.125, 0.3254], ["Ge", 0.375, 0.375, 0.3254], ["Ge", 0.125, 0.625, 0.3254], ["Ge", 0.375, 0.875, 0.3254], ["Ge", 0.625, 0.125, 0.3254], ["Ge", 0.875, 0.375, 0.3254], ["Ge", 0.625, 0.625, 0.3254], ["Ge", 0.875, 0.875, 0.3254], ["Ge", 0.0041, 0.9959, 0.2807], ["Ge", 0.2459, 0.2541, 0.2807], ["Ge", 0.0041, 0.4959, 0.2807], ["Ge", 0.2459, 0.7541, 0.2807], ["Ge", 0.5041, 0.9959, 0.2807], ["Ge", 0.7459, 0.2541, 0.2807], ["Ge", 0.5041, 0.4959, 0.2807], ["Ge", 0.7459, 0.7541, 0.2807], ["Ge", 0.125, 0.375, 0.2329], ["Sn", 0.375, 0.125, 0.2329], ["Ge", 0.125, 0.875, 0.2329], ["Sn", 0.375, 0.625, 0.2329], ["Ge", 0.625, 0.375, 0.2329], ["Sn", 0.875, 0.125, 0.2329], ["Ge", 0.625, 0.875, 0.2329], ["Sn", 0.875, 0.625, 0.2329], ["Ge", 0.0041, 0.2541, 0.1851], ["Ge", 0.2459, 0.9959, 0.1851], ["Ge", 0.0041, 0.7541, 0.1851], ["Ge", 0.2459, 0.4959, 0.1851], ["Ge", 0.5041, 0.2541, 0.1851], ["Ge", 0.7459, 0.9959, 0.1851], ["Ge", 0.5041, 0.7541, 0.1851], ["Ge", 0.7459, 0.4959, 0.1851], ["Ge", 0.125, 0.125, 0.1403], ["Ge", 0.375, 0.375, 0.1403], ["Ge", 0.125, 0.625, 0.1403], ["Ge", 0.375, 0.875, 0.1403], ["Ge", 0.625, 0.125, 0.1403], ["Ge", 0.875, 0.375, 0.1403], ["Ge", 0.625, 0.625, 0.1403], ["Ge", 0.875, 0.875, 0.1403], ["Ge", 0.006, 0.9967, 0.0933], ["Ge", 0.2421, 0.2585, 0.0913], ["Ge", 0.0014, 0.4974, 0.0937], ["Ge", 0.2488, 0.7518, 0.0972], ["Ge", 0.5012, 0.9985, 0.0931], ["Ge", 0.7521, 0.2513, 0.0962], ["Ge", 0.5123, 0.488, 0.0962], ["Ge", 0.7384, 0.7599, 0.0908], ["Ge", 0.1211, 0.3874, 0.0414], ["Sn", 0.3826, 0.1368, 0.0436], ["Ge", 0.1356, 0.874, 0.0497], ["Sn", 0.3825, 0.6231, 0.0512], ["Ge", 0.6579, 0.3938, 0.0506], ["Sn", 0.8887, 0.138, 0.0436], ["Ge", 0.6129, 0.8788, 0.0392], ["Sn", 0.8705, 0.6245, 0.0444], ["Ge", 0.9804, 0.2956, 0.9875], ["Ge", 0.2709, 0.9769, 0.0009], ["Ge", 0.0362, 0.7343, 0.0027], ["Ge", 0.241, 0.5265, 0.9958], ["Ge", 0.5401, 0.2653, 0.0037], ["Ge", 0.725, 0.0376, 0.9994], ["Ge", 0.4635, 0.7615, 0.992], ["Ge", 0.7813, 0.5078, 0.9795], ["O", 0.8177, 0.9548, 0.8228], ["Zr", 0.4997, 0.926, 0.6183], ["Zr", 0.6695, 0.6118, 0.5576], ["O", 0.0332, 0.4178, 0.5283], ["O", 0.3898, 0.352, 0.7802], ["Zr", 0.504, 0.5052, 0.9258], ["Ti", 0.276, 0.8251, 0.8356], ["Ti", 0.997, 0.2121, 0.7565], ["O", 0.3746, 0.3022, 0.6215], ["O", 0.9903, 0.6482, 0.4996], ["O", 0.601, 0.4957, 0.7973], ["O", 0.3271, 0.9484, 0.6404], ["O", 0.4984, 0.5664, 0.5619], ["O", 0.7497, 0.2644, 0.5053], ["O", 0.309, 0.4801, 0.9468], ["Zr", 0.5692, 0.1862, 0.909], ["O", 0.3712, 0.0893, 0.7629], ["Zr", 0.6992, 0.8731, 0.784], ["Zr", 0.2809, 0.5005, 0.7632], ["O", 0.4142, 0.6034, 0.7599], ["O", 0.26, 0.1432, 0.6922], ["O", 0.5457, 0.4432, 0.6523], ["Zr", 0.8149, 0.0288, 0.6141], ["O", 0.8389, 0.5524, 0.9281], ["Zr", 0.3449, 0.6851, 0.568], ["Zr", 0.92, 0.9793, 0.7118], ["O", 0.8019, 0.9984, 0.9539], ["O", 0.3191, 0.8359, 0.7162], ["O", 0.7548, 0.4477, 0.7231], ["Zr", 0.2735, 0.0378, 0.8987], ["O", 0.0813, 0.6779, 0.6762], ["O", 0.8425, 0.0968, 0.7499], ["Zr", 0.3725, 0.2445, 0.7293], ["O", 0.9952, 0.7966, 0.954], ["O", 0.469, 0.1008, 0.6136], ["Zr", 0.0323, 0.9469, 0.8155], ["O", 0.7575, 0.8723, 0.7254], ["O", 0.5425, 0.8506, 0.6741], ["O", 0.5097, 0.2285, 0.696], ["O", 0.688, 0.1478, 0.6027], ["O", 0.2241, 0.2693, 0.8802], ["Zr", 0.2978, 0.1188, 0.6296], ["Zr", 0.8158, 0.9534, 0.8936], ["Zr", 0.9383, 0.7937, 0.5352], ["O", 0.9704, 0.1096, 0.8148], ["O", 0.1991, 0.0327, 0.9556], ["O", 0.2287, 0.8578, 0.8913], ["O", 0.63, 0.1506, 0.9752], ["O", 0.3799, 0.9607, 0.8431], ["O", 0.9438, 0.6729, 0.8633], ["O", 0.9185, 0.5713, 0.7787], ["Zr", 0.0607, 0.5793, 0.8249], ["O", 0.0575, 0.9368, 0.512], ["O", 0.4635, 0.8076, 0.5754], ["O", 0.7434, 0.8071, 0.8991], ["O", 0.887, 0.2983, 0.7872], ["O", 0.1262, 0.7523, 0.8292], ["O", 0.5692, 0.3155, 0.5713], ["O", 0.6263, 0.6177, 0.4866], ["Zr", 0.0766, 0.7536, 0.8998], ["O", 0.8767, 0.8575, 0.4731], ["Zr", 0.7251, 0.5085, 0.6672], ["O", 0.1165, 0.9151, 0.6861], ["O", 0.9014, 0.1151, 0.6624], ["Zr", 0.7763, 0.434, 0.7859], ["O", 0.4947, 0.3215, 0.9541], ["O", 0.368, 0.8861, 0.4822], ["O", 0.3796, 0.7146, 0.8357], ["O", 0.8694, 0.4595, 0.4612], ["Zr", 0.8949, 0.39, 0.8973], ["O", 0.9717, 0.841, 0.7582], ["O", 0.6362, 0.51, 0.9662], ["O", 0.6231, 0.6519, 0.6976], ["O", 0.087, 0.3045, 0.6188], ["O", 0.0394, 0.4152, 0.8599], ["O", 0.221, 0.4912, 0.8219], ["Zr", 0.4309, 0.4013, 0.5522], ["Zr", 0.7696, 0.6477, 0.8763], ["O", 0.4683, 0.6677, 0.9484], ["O", 0.2696, 0.3317, 0.5307], ["O", 0.5383, 0.7941, 0.7715], ["Zr", 0.9345, 0.2917, 0.6499], ["O", 0.6753, 0.2832, 0.8028], ["O", 0.9046, 0.1947, 0.58], ["O", 0.1433, 0.639, 0.9787], ["O", 0.8838, 0.2365, 0.8697], ["O", 0.3013, 0.4057, 0.705], ["O", 0.1727, 0.0884, 0.5875], ["O", 0.0639, 0.0607, 0.7426], ["Zr", 0.2263, 0.9871, 0.7309], ["O", 0.8645, 0.8974, 0.6568], ["O", 0.132, 0.6, 0.7579], ["O", 0.0346, 0.3131, 0.9353], ["O", 0.1017, 0.1798, 0.502], ["O", 0.7001, 0.653, 0.6191], ["O", 0.1479, 0.0663, 0.855], ["O", 0.4699, 0.4195, 0.4921], ["Zr", 0.5637, 0.2533, 0.6347], ["O", 0.4831, 0.1861, 0.8418], ["O", 0.7638, 0.7459, 0.5259], ["O", 0.705, 0.7179, 0.8168], ["Zr", 0.5246, 0.3587, 0.8284], ["Zr", 0.5352, 0.6517, 0.8158], ["O", 0.5929, 0.6005, 0.8769], ["Zr", 0.0747, 0.2306, 0.8486], ["O", 0.3654, 0.8728, 0.9758], ["Zr", 0.1449, 0.411, 0.5759], ["O", 0.6779, 0.9107, 0.6147], ["O", 0.753, 0.4694, 0.5587], ["Zr", 0.7884, 0.1487, 0.8154], ["O", 0.3603, 0.6451, 0.6667], ["Ti", 0.9774, 0.6175, 0.6333], ["Zr", 0.9805, 0.6792, 0.7333], ["O", 0.9004, 0.4754, 0.6431], ["Zr", 0.4722, 0.7282, 0.715], ["O", 0.9843, 0.9063, 0.8758], ["Zr", 0.0384, 0.0899, 0.551], ["O", 0.9984, 0.2953, 0.7073], ["O", 0.4089, 0.4548, 0.8692], ["O", 0.0899, 0.552, 0.6028], ["O", 0.8406, 0.3626, 0.9687], ["O", 0.144, 0.595, 0.8899], ["Zr", 0.7516, 0.2946, 0.5668], ["O", 0.6117, 0.0243, 0.794], ["O", 0.2246, 0.7599, 0.6008], ["O", 0.8078, 0.479, 0.8495], ["O", 0.3075, 0.5027, 0.5901], ["O", 0.9094, 0.9624, 0.5666], ["O", 0.2007, 0.9218, 0.7899], ["Ti", 0.4643, 0.0584, 0.8102], ["O", 0.74, 0.3331, 0.6385], ["O", 0.9315, 0.7182, 0.5919], ["Zr", 0.22, 0.7904, 0.6625], ["O", 0.7002, 0.0929, 0.877], ["O", 0.2687, 0.6868, 0.5119], ["O", 0.1208, 0.2649, 0.7873], ["O", 0.8571, 0.6617, 0.685], ["Zr", 0.3794, 0.473, 0.6526], ["Zr", 0.7198, 0.7892, 0.6649], ["O", 0.4261, 0.0986, 0.9166], ["O", 0.6039, 0.346, 0.886], ["Zr", 0.2378, 0.4399, 0.8865]]}, "structure_after_r2scan": {"lattice_angstrom": [[11.592, 0.0, 0.0], [0.0, 11.592, 0.0], [0.0, 0.0, 31.319]], "sites_fractional": [["Ge", 0.984, 0.9466, 0.4618], ["Ge", 0.2062, 0.2483, 0.4828], ["Ge", 0.988, 0.4916, 0.487], ["Ge", 0.2758, 0.7704, 0.4642], ["Ge", 0.491, 0.9707, 0.487], ["Ge", 0.7751, 0.2931, 0.4613], ["Ge", 0.5363, 0.5102, 0.4551], ["Ge", 0.734, 0.739, 0.4686], ["Ge", 0.1166, 0.3874, 0.4246], ["Sn", 0.379, 0.1206, 0.4298], ["Ge", 0.1307, 0.8648, 0.4158], ["Sn", 0.3812, 0.6268, 0.4153], ["Ge", 0.636, 0.3732, 0.4106], ["Sn", 0.8828, 0.1238, 0.4231], ["Ge", 0.6107, 0.8833, 0.4211], ["Sn", 0.8758, 0.6205, 0.4187], ["Ge", 0.0074, 0.2564, 0.373], ["Ge", 0.2504, 0.0029, 0.3732], ["Ge", 0.0046, 0.7494, 0.3697], ["Ge", 0.2434, 0.4949, 0.372], ["Ge", 0.4963, 0.2489, 0.3725], ["Ge", 0.7463, 0.996, 0.3736], ["Ge", 0.5091, 0.7583, 0.3691], ["Ge", 0.7516, 0.4987, 0.367], ["Ge", 0.125, 0.125, 0.3254], ["Ge", 0.375, 0.375, 0.3254], ["Ge", 0.125, 0.625, 0.3254], ["Ge", 0.375, 0.875, 0.3254], ["Ge", 0.625, 0.125, 0.3254], ["Ge", 0.875, 0.375, 0.3254], ["Ge", 0.625, 0.625, 0.3254], ["Ge", 0.875, 0.875, 0.3254], ["Ge", 0.0041, 0.9959, 0.2807], ["Ge", 0.2459, 0.2541, 0.2807], ["Ge", 0.0041, 0.4959, 0.2807], ["Ge", 0.2459, 0.7541, 0.2807], ["Ge", 0.5041, 0.9959, 0.2807], ["Ge", 0.7459, 0.2541, 0.2807], ["Ge", 0.5041, 0.4959, 0.2807], ["Ge", 0.7459, 0.7541, 0.2807], ["Ge", 0.125, 0.375, 0.2329], ["Sn", 0.375, 0.125, 0.2329], ["Ge", 0.125, 0.875, 0.2329], ["Sn", 0.375, 0.625, 0.2329], ["Ge", 0.625, 0.375, 0.2329], ["Sn", 0.875, 0.125, 0.2329], ["Ge", 0.625, 0.875, 0.2329], ["Sn", 0.875, 0.625, 0.2329], ["Ge", 0.0041, 0.2541, 0.1851], ["Ge", 0.2459, 0.9959, 0.1851], ["Ge", 0.0041, 0.7541, 0.1851], ["Ge", 0.2459, 0.4959, 0.1851], ["Ge", 0.5041, 0.2541, 0.1851], ["Ge", 0.7459, 0.9959, 0.1851], ["Ge", 0.5041, 0.7541, 0.1851], ["Ge", 0.7459, 0.4959, 0.1851], ["Ge", 0.125, 0.125, 0.1403], ["Ge", 0.375, 0.375, 0.1403], ["Ge", 0.125, 0.625, 0.1403], ["Ge", 0.375, 0.875, 0.1403], ["Ge", 0.625, 0.125, 0.1403], ["Ge", 0.875, 0.375, 0.1403], ["Ge", 0.625, 0.625, 0.1403], ["Ge", 0.875, 0.875, 0.1403], ["Ge", 0.0044, 0.9982, 0.0934], ["Ge", 0.2418, 0.2566, 0.0935], ["Ge", 0.9952, 0.503, 0.0953], ["Ge", 0.2492, 0.7508, 0.0978], ["Ge", 0.4996, 0.9972, 0.0938], ["Ge", 0.7564, 0.2482, 0.0953], ["Ge", 0.5132, 0.4871, 0.0963], ["Ge", 0.7377, 0.7601, 0.0918], ["Ge", 0.121, 0.3901, 0.0479], ["Sn", 0.3733, 0.1292, 0.0445], ["Ge", 0.1336, 0.8734, 0.051], ["Sn", 0.3795, 0.6182, 0.0519], ["Ge", 0.6507, 0.3827, 0.05], ["Sn", 0.89, 0.1346, 0.0396], ["Ge", 0.609, 0.8758, 0.0404], ["Sn", 0.8645, 0.626, 0.0435], ["Ge", 0.9892, 0.3116, 0.9921], ["Ge", 0.2639, 0.9718, 0.0005], ["Ge", 0.0327, 0.7342, 0.0063], ["Ge", 0.2317, 0.5233, 0.0005], ["Ge", 0.5299, 0.254, 0.0063], ["Ge", 0.7196, 0.0308, 0.0003], ["Ge", 0.4551, 0.7546, 0.9935], ["Ge", 0.7581, 0.4935, 0.9867], ["O", 0.7884, 0.9306, 0.8219], ["Zr", 0.4675, 0.9204, 0.6247], ["Zr", 0.6556, 0.5977, 0.5574], ["O", 0.0425, 0.4206, 0.5326], ["O", 0.3551, 0.3366, 0.7838], ["Zr", 0.4802, 0.4898, 0.9289], ["Ti", 0.25, 0.8175, 0.8398], ["Ti", 0.964, 0.1945, 0.7583], ["O", 0.3039, 0.2936, 0.6253], ["O", 0.9821, 0.6379, 0.5059], ["O", 0.5709, 0.4787, 0.8019], ["O", 0.2954, 0.9369, 0.6473], ["O", 0.4825, 0.5693, 0.5584], ["O", 0.7068, 0.2323, 0.5067], ["O", 0.2905, 0.4692, 0.9513], ["Zr", 0.5551, 0.1724, 0.9114], ["O", 0.3413, 0.0733, 0.7641], ["Zr", 0.6736, 0.8482, 0.7841], ["Zr", 0.2521, 0.4886, 0.7673], ["O", 0.3874, 0.5904, 0.7645], ["O", 0.2184, 0.1301, 0.6966], ["O", 0.5063, 0.4257, 0.6529], ["Zr", 0.7846, 0.008, 0.6149], ["O", 0.8119, 0.5459, 0.9342], ["Zr", 0.3218, 0.6794, 0.5681], ["Zr", 0.895, 0.9527, 0.7114], ["O", 0.7796, 0.9849, 0.9525], ["O", 0.2869, 0.8172, 0.7192], ["O", 0.7248, 0.4363, 0.727], ["Zr", 0.2501, 0.0538, 0.8978], ["O", 0.0521, 0.6644, 0.6805], ["O", 0.8092, 0.0716, 0.7485], ["Zr", 0.3318, 0.2326, 0.7324], ["O", 0.9884, 0.7936, 0.9575], ["O", 0.431, 0.0953, 0.6207], ["Zr", 0.0053, 0.9363, 0.8153], ["O", 0.7364, 0.8442, 0.7259], ["O", 0.515, 0.8368, 0.6785], ["O", 0.4696, 0.2179, 0.699], ["O", 0.6525, 0.1282, 0.6067], ["O", 0.1931, 0.2368, 0.887], ["Zr", 0.2576, 0.1105, 0.6338], ["Zr", 0.7919, 0.9407, 0.892], ["Zr", 0.9305, 0.7795, 0.5388], ["O", 0.9248, 0.097, 0.8206], ["O", 0.1905, 0.0314, 0.9562], ["O", 0.2005, 0.8531, 0.8937], ["O", 0.6205, 0.1422, 0.9771], ["O", 0.3514, 0.9564, 0.8454], ["O", 0.9196, 0.6527, 0.8677], ["O", 0.89, 0.5514, 0.7833], ["Zr", 0.0378, 0.5665, 0.828], ["O", 0.0439, 0.9314, 0.5151], ["O", 0.4295, 0.8063, 0.5812], ["O", 0.7199, 0.793, 0.8998], ["O", 0.8499, 0.2762, 0.7891], ["O", 0.1035, 0.7376, 0.8327], ["O", 0.5295, 0.2962, 0.576], ["O", 0.626, 0.6072, 0.4861], ["Zr", 0.0543, 0.7452, 0.9017], ["O", 0.8699, 0.847, 0.4764], ["Zr", 0.6977, 0.49, 0.67], ["O", 0.0827, 0.9016, 0.6888], ["O", 0.8702, 0.0915, 0.6629], ["Zr", 0.7448, 0.4176, 0.7907], ["O", 0.4781, 0.3073, 0.9573], ["O", 0.363, 0.8813, 0.4856], ["O", 0.3578, 0.7092, 0.8412], ["O", 0.8506, 0.4202, 0.4787], ["Zr", 0.8906, 0.3935, 0.9041], ["O", 0.9452, 0.8184, 0.7595], ["O", 0.6159, 0.4926, 0.9677], ["O", 0.5917, 0.6335, 0.6976], ["O", 0.0517, 0.2629, 0.6142], ["O", 0.0244, 0.4005, 0.8606], ["O", 0.2, 0.4802, 0.8269], ["Zr", 0.4175, 0.4018, 0.5493], ["Zr", 0.7433, 0.631, 0.8804], ["O", 0.452, 0.656, 0.9513], ["O", 0.2638, 0.3201, 0.5306], ["O", 0.5102, 0.7784, 0.7736], ["Zr", 0.9035, 0.2684, 0.6492], ["O", 0.6394, 0.2666, 0.8031], ["O", 0.8639, 0.175, 0.581], ["O", 0.1374, 0.6358, 0.9837], ["O", 0.9003, 0.2299, 0.8908], ["O", 0.2691, 0.3952, 0.7091], ["O", 0.146, 0.0572, 0.5904], ["O", 0.0298, 0.0372, 0.75], ["Zr", 0.1971, 0.9702, 0.733], ["O", 0.837, 0.8743, 0.6565], ["O", 0.1015, 0.5826, 0.762], ["O", 0.0489, 0.3706, 0.9441], ["O", 0.0885, 0.1746, 0.5078], ["O", 0.6797, 0.6356, 0.6197], ["O", 0.1159, 0.049, 0.8525], ["O", 0.4697, 0.4117, 0.4912], ["Zr", 0.536, 0.2399, 0.6396], ["O", 0.4542, 0.1681, 0.8413], ["O", 0.7571, 0.7322, 0.5277], ["O", 0.6773, 0.698, 0.8191], ["Zr", 0.4889, 0.3424, 0.8311], ["Zr", 0.5063, 0.6379, 0.8191], ["O", 0.5666, 0.5835, 0.8798], ["Zr", 0.0413, 0.2116, 0.8513], ["O", 0.3586, 0.8666, 0.9778], ["Zr", 0.1383, 0.3837, 0.5817], ["O", 0.6458, 0.8938, 0.6174], ["O", 0.7175, 0.4443, 0.5614], ["Zr", 0.7442, 0.1216, 0.8077], ["O", 0.3279, 0.6298, 0.6707], ["Ti", 0.9597, 0.5889, 0.6373], ["Zr", 0.9474, 0.6565, 0.7363], ["O", 0.871, 0.4504, 0.6441], ["Zr", 0.4415, 0.7112, 0.7172], ["O", 0.9566, 0.889, 0.8758], ["Zr", 0.0148, 0.0801, 0.5547], ["O", 0.965, 0.2698, 0.7073], ["O", 0.3766, 0.43, 0.8752], ["O", 0.0863, 0.5047, 0.6214], ["O", 0.8426, 0.3591, 0.9748], ["O", 0.1209, 0.5822, 0.8947], ["Zr", 0.7118, 0.2693, 0.5674], ["O", 0.5885, 0.007, 0.793], ["O", 0.1963, 0.7395, 0.6033], ["O", 0.7862, 0.4586, 0.8548], ["O", 0.2939, 0.4967, 0.5879], ["O", 0.8926, 0.945, 0.5706], ["O", 0.1748, 0.9049, 0.7916], ["Ti", 0.4384, 0.0424, 0.8097], ["O", 0.7062, 0.3131, 0.6428], ["O", 0.927, 0.6859, 0.5937], ["Zr", 0.1893, 0.7746, 0.6648], ["O", 0.683, 0.0847, 0.8746], ["O", 0.2492, 0.6895, 0.5117], ["O", 0.0856, 0.2486, 0.7877], ["O", 0.8305, 0.6348, 0.6858], ["Zr", 0.3398, 0.4582, 0.654], ["Zr", 0.6896, 0.7692, 0.6653], ["O", 0.41, 0.0897, 0.918], ["O", 0.5761, 0.3294, 0.887], ["Zr", 0.2024, 0.4238, 0.8938]]}, "definitions": "The barrier for holes is the channel's valence edge less the insulator's, and that for electrons is the insulator's conduction edge less the channel's. By our own rule, the glass's valence edge passes over one filled level for every 20 anions, which in oxides usually puts it 0.2 to 0.7 eV under the highest, and with nitrogen can put it further. Its conduction edge passes over up to as many empty levels that are spread over fewer than ten atoms.", "notes_on_the_results": {"caveats": ["The channel has next to no gap in this calculation, and any that the real one has would lower the barrier for electrons."]}, "run_times": ["r²SCAN and HSE06 on the channel's crystal in our DFT code (8 atoms): 55 s on 16 vCPUs (Intel Xeon).", "melt, quench and vibrations of the glass with PET-MAD, 6 runs (99 atoms): 1,673 to 2,534 s each on 4 vCPUs (AMD EPYC, Intel Xeon).", "r²SCAN relaxation of the glass in our DFT code, 6 runs (99 atoms): 88 to 442 s each on 16 vCPUs (AMD EPYC, Intel Xeon).", "levels of the glass in our DFT code, once with HSE06 and twice with dielectric-dependent PBE0, 6 runs (99 atoms): 208 to 513 s each on 16 vCPUs (AMD EPYC, Intel Xeon).", "melt and quench of the insulator on the channel with PET-MAD, 10 runs (230 atoms): 555 to 1,229 s each on 16 vCPUs (AMD EPYC, Intel Xeon).", "r²SCAN relaxation of the stack in our DFT code, 10 runs (230 atoms): 255 to 760 s each on 16 vCPUs (AMD EPYC, Intel Xeon)."]}